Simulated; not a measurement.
{"formula": "Ca3HgBr8", "space_group": "R-3m", "property": "effective masses", "method": {"name": "r²SCAN+rVV10 without spin–orbit coupling or phonons, as the bare bands' conductivity masses, averaged over each edge's carriers at 300 K", "program": "The DFT code and BoltzTraP2 26.3.1", "known_error": "In our tests against HSE06 with spin–orbit coupling, r²SCAN's mean masses were 8% off for the electrons of 12 semiconductors and 13% off for the holes of nine, which were mostly too light."}, "notes": ["A carrier's mass is the harmonic mean over directions.", "The distance to the next band is the least at one k-point, among the states within 0.1 eV of the edge.", "Spin–orbit coupling on its heavy atoms can change the masses markedly.", "Coordinates of k are in the reciprocal axes of the conventional cell.", "The remaining notes are on the crystal's structure and ground state.", "The gap of a halide in r²SCAN+rVV10 is typically 25 to 35% too narrow, by our tests."], "caution": "Some of these results are doubtful; see the notes after them.", "values": {"electron_mass_mₑ": 0.43, "electron_masses_by_direction_mₑ": {"in the ab plane": 0.39, "along c": 0.54}, "electron_density_of_states_mass_mₑ": 0.42, "effective_density_of_conduction_states_at_300_K_per_cm3": 6.9e+18, "conduction_bottom_at": "Γ", "distance_to_the_next_conduction_band_eV": 2.76, "hole_mass_mₑ": 2.0, "hole_masses_by_direction_mₑ": {"in the ab plane": 2.3, "along c": 1.5}, "hole_density_of_states_mass_mₑ": 7.0, "effective_density_of_valence_states_at_300_K_per_cm3": 4.7e+20, "valence_top_at": "zone-boundary point k = (0, 0.5, 1)", "distance_to_the_next_valence_band_eV": 0.0}, "structure": {"cell": {"a": 8.34, "c": 18.828}, "sites": [["Ca", "9d", 0.5, 0, 0.5], ["Hg", "3b", 0, 0, 0.5], ["Br", "6c", 0, 0, 0.25], ["Br", "18h", 0.1637, 0.8363, 0.584]], "relaxed_in": "r²SCAN+rVV10", "starting_structure": "a calculated one from the Alexandria database"}, "ground_state": {"method": "r²SCAN+rVV10", "program": "dft", "energy_above_hull_meV_per_atom": 17, "magnetic_order": "none"}, "notes_on_the_results": {"notes": ["With spin–orbit coupling the valence top is at Γ, so the holes' masses may differ from these.", "The remaining notes are on the crystal's structure and ground state.", "The crystal's relaxation began in space group C2/m with 12 atoms in the primitive cell, and ended within 0.03 Å of the higher symmetry of space group R-3m."]}, "run_times": {"this_property": ["r²SCAN+rVV10 single point with band energies, 6 runs (12 atoms, 24 k-points): from 16 s (bands at 45 k-points) to 27 s (bands at 274 k-points) on 16 vCPUs (Intel Xeon), summing to 2.2 min.", "BoltzTraP2, band interpolation and Boltzmann transport (12 atoms, 4 bands, 815 irreducible k-points): 19 s on 4 vCPUs (AMD EPYC).", "Together these used 37 vCPU-minutes."]}}